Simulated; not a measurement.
{"formula": "Sr2V0.5Cr0.5O4", "space_group": "I4/mmm", "property": "random alloy", "of": {"alloy": "Sr2V1-xCrxO4", "x": 0.5}, "method": {"name": "r²SCAN+U (U = 1 eV on Cr and 1 eV on V) on a special quasirandom cell of 112 atoms, at 0 K and without the entropy of mixing; the gap is HSE06's without spin–orbit coupling, from that cell's highest filled level to its lowest empty one", "program": "The DFT code, and icet 4.0 for the arrangement", "known_error": "In our tests on 44 magnetic insulators of 3d metals, HSE06 missed the measured gap, mostly an edge of absorption, by 0.7 eV on average, and was usually too wide."}, "notes": ["The gap is that of one small arrangement, whose outermost levels may lie on a few atoms, so it can differ in a larger cell.", "In our tests two codes' mixing energies differed by up to 1.3 meV per atom, which here would be 0.04 eV in the interaction parameter.", "HSE06 can hold up the moments of an open d shell, and open a false gap in a compound that is really a metal, or make a real gap far too wide.", "r²SCAN+U can choose the wrong magnetic order for an end member, or give one to a crystal that really has none.", "The distances are means over each shared site's 6 nearest atoms.", "The formation energy is relative to fcc Sr (ferromagnetic in r²SCAN, unlike the real metal; the moments lower that metal by about 8 meV per Sr atom), Cr's fitted energy, V's fitted energy and O₂'s fitted energy."], "caution": "Some of these results are doubtful; see the notes after them.", "values": {"band_gap_eV": 1.55, "mixing_energy_meV_per_atom": -39.8, "interaction_parameter_eV_per_shared_site": -1.115, "formation_energy_eV_per_atom": -2.942, "net_spin_moment_μB_per_atom": 0.0, "mean_sizes_of_spin_moments_in_atomic_spheres_μB": {"Cr": 2.18, "V": 0.16}, "density_g_per_cm3": 5.25, "volume_Å3_per_atom": 13.15, "volume_above_vegards_law_percent": -0.4, "mean_nearest_neighbour_distances_Å": {"V–O": 1.89, "Cr–O": 1.97}}, "structure": {"cell": {"a": 3.829, "c": 12.555}, "sites": [["Sr", "4e", 0, 0, 0.3555], [{"V": 0.5, "Cr": 0.5}, "2a", 0, 0, 0], ["O", "4c", 0, 0.5, 0], ["O", "4e", 0, 0, 0.1565]], "relaxed_in": "r²SCAN+U", "starting_structure": "one between the relaxed Sr2VO4 and Sr2CrO4, both begun in the structure of Sr2VO4, which is a measured one from the Crystallography Open Database"}, "ground_state": {"method": "r²SCAN+U", "program": "dft", "energy_above_hull_meV_per_atom": 14}, "notes_on_the_results": {"notes": ["Those differ slightly, which adds to the error of any difference between the runs, and can by itself fail a check.", "By a learned potential, Sr2CrO4 would distort in this structure and gain 1 meV per atom. Its energy and volume leave that out, while the alloy's cell was free to distort, so the mixing energy may be too low, and the departure from Vegard's law may be the distortion's.", "Among measured and predicted phases the hull is of Sr3V2O8 (R-3m), SrO (Fm-3m) and SrCr2O4 (Pmmn), and lies 54 meV per atom below the end members in this structure, from which the mixing energy is taken.", "The cell's spins were started in the antiferromagnetic order that was found for Sr2CrO4, with its ions' orbitals filled as in the end members. No other start was tried, so a lower state may exist, and a real alloy's spins may be disordered. The mixing energy is taken from each end member's own lowest state, which for Sr2VO4 is antiferromagnetic.", "A U can give moments to a compound with one d electron that really has none, as it does the metal SrVO₃, and VO₂, whose ions really pair. An end member here has similarly small moments, so the alloy's values may share that doubt.", "The structure is the supercell's average, in Sr2VO4's symmetry, and the atoms lie up to 0.12 Å from its sites. A learned potential took the relaxation's first steps, and DFT finished it."]}, "run_times": {"this_property": ["r²SCAN+U single point, 20 runs: from 5 s (7 atoms, 100 k-points, spin-polarised) to 1.9 min (14 atoms, 256 k-points, spin-polarised) on 4 vCPUs, summing to 7.6 min.", "r²SCAN+U single point (14 atoms, 144 k-points, spin-polarised, light settings): 7 s on 16 vCPUs (AMD EPYC).", "r²SCAN+U single point (14 atoms, 50 k-points, spin-polarised): 3 s on one H100 GPU.", "r²SCAN+U search for the lowest filling of the orbitals, 7 runs (spin-polarised, light settings): from 4 s to 21 min (both of those: 14 atoms, 3×3×3 k-mesh) on 4 vCPUs, summing to 29 min.", "r²SCAN+U relaxation, 2 runs (spin-polarised): 24 s (7 atoms, 243 k-points, 7 steps) and 77 s (14 atoms, 120 k-points, 16 steps) on 4 vCPUs (Intel Xeon).", "r²SCAN+U relaxation, 2 runs (14 atoms, spin-polarised): 4 s (120 k-points, 3 steps) and 4 s (200 k-points, 6 steps) on one H100 GPU.", "r²SCAN+U relaxation, 2 runs (14 atoms, spin-polarised): 17 s (200 k-points, 2 steps) and 40 s (120 k-points, 14 steps) on 16 vCPUs (AMD EPYC).", "r²SCAN+U single point (14 atoms, 48 k-points, spin-polarised): 49 s on 4 vCPUs (Intel Xeon Platinum 8375C).", "r²SCAN+U single point with band energies, 3 runs (14 atoms, 200 k-points, spin-polarised): from 22 s (bands at 17 k-points) to 68 s (bands at 128 k-points) on 4 vCPUs (Intel Xeon), summing to 2.1 min.", "The learned potential PET-OMat, first guess at the structure, which DFT may not use (7 atoms): 6 s on 4 vCPUs (AMD EPYC).", "r²SCAN+U single point, 15 runs: from 7 s (7 atoms, 100 k-points, spin-polarised) to 26 s (14 atoms, 144 k-points, spin-polarised, light settings) on 4 vCPUs (Intel Xeon), summing to 4.1 min.", "r²SCAN+U single point, 4 runs (spin-polarised): from 13 s (14 atoms, 144 k-points, light settings) to 23 min (112 atoms, 48 k-points) on 16 vCPUs, summing to 23 min.", "r²SCAN+U relaxation, 4 runs (spin-polarised): from 9 s (7 atoms, 400 k-points, 4 steps) to 25 min (112 atoms, 18 k-points, 8 steps) on 16 vCPUs (Intel Xeon), summing to 26 min.", "r²SCAN+U single point with band energies, 4 runs (spin-polarised): from 14 s (14 atoms, 200 k-points, bands at 36 k-points) to 34 min (112 atoms, 48 k-points, bands at 94 k-points) on 16 vCPUs (Intel Xeon), summing to 66 min.", "The learned potential PET-OMat, relaxations of the shaken end members, with the choice of their supercell (112 atoms): 55 s on 4 vCPUs (AMD EPYC).", "icet and the learned potential PET-OMat, search for a special quasirandom structure, and its relaxation to start DFT from (112 atoms): 43 s on 4 vCPUs (AMD EPYC).", "r²SCAN+U relaxation, unconverged (112 atoms, 18 k-points, spin-polarised, 6 steps): 32 min on 16 vCPUs (Intel Xeon).", "HSE06 single point with band energies (112 atoms, 4 k-points, bands at 2 k-points, spin-polarised): 4.1 h on 32 vCPUs (Intel Xeon).", "PBEsol+U single point, 2 runs (112 atoms, 4 k-points, spin-polarised): 85 s to 3.5 min each on 16 vCPUs (Intel Xeon).", "PBEsol+U search for the lowest filling of the orbitals (112 atoms, 4 k-points, spin-polarised, light settings): 37 min on 16 vCPUs (Intel Xeon).", "HSE06 single point with band energies (112 atoms, 4 k-points, bands at 2 k-points, spin-polarised): 11 min on 32 vCPUs (Intel Xeon).", "Together these used 192 vCPU-hours and 11 s of an H100.", "Its runs, timed or not, include those on its pure end members."]}}